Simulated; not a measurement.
{"formula": "Cs2TlBr5", "space_group": "Pnma", "property": "spin–orbit splittings at the band edges", "method": {"name": "r²SCAN with spin–orbit coupling", "program": "dft", "known_error": "In our tests on 11 semiconductors with no atom heavier than tellurium, r²SCAN's split-off energies were typically 5% under the measured ones (in Carrier and Wei, arXiv:cond-mat/0403409), while its gaps are usually too narrow, and its spin splittings have had only one test against measurement (Sakano et al., arXiv:1205.3005)."}, "notes": ["The bands, and so the gap, were made self-consistent with spin–orbit coupling, with no atom moved.", "The crystal has an inversion, which with time reversal keeps every level twofold, so no band's spins are split.", "The remaining notes are on the crystal's structure and ground state.", "The gap of a halide in r²SCAN+rVV10 is typically 25 to 35% too narrow, by our tests."], "structure": {"cell": {"a": 13.193, "b": 7.773, "c": 23.323}, "sites": [["Cs", "4c", 0.0346, 0.25, 0.2303], ["Cs", "4c", 0.2273, 0.25, 0.6877], ["Cs", "4c", 0.3799, 0.25, 0.4662], ["Cs", "4c", 0.3833, 0.25, 0.9015], ["Tl", "4c", 0.0565, 0.25, 0.8608], ["Tl", "4c", 0.3966, 0.25, 0.0889], ["Br", "4c", 0.0898, 0.25, 0.3848], ["Br", "4c", 0.1398, 0.25, 0.969], ["Br", "4c", 0.3047, 0.25, 0.1871], ["Br", "4c", 0.472, 0.25, 0.7555], ["Br", "8d", 0.0823, 0.5066, 0.1068], ["Br", "8d", 0.1348, 0.0347, 0.5356], ["Br", "8d", 0.1893, -0.0009, 0.8252]], "relaxed_in": "r²SCAN+rVV10", "starting_structure": "a measured one from the Crystallography Open Database"}, "values": {"r²SCAN_gap_without_the_coupling_eV": 1.44, "r²SCAN_gap_with_the_coupling_eV": 1.4, "valence_top_at": "Γ", "conduction_bottom_at": "Γ", "valence_spin_splitting_meV": 0, "valence_spin_splitting_coefficient_α_eV_Å": 0, "conduction_spin_splitting_meV": 0, "conduction_spin_splitting_coefficient_α_eV_Å": 0}, "ground_state": {"method": "r²SCAN+rVV10", "program": "dft", "energy_above_hull_meV_per_atom": 5, "magnetic_order": "none"}, "notes_on_the_results": {"notes": ["Without the coupling, neither edge is a threefold level that lies clear of the other bands, so no split-off energy is given."]}, "run_times": {"this_property": ["r²SCAN single point, 2 runs (64 atoms): 18 s (6 k-points) and 39 s (24 k-points) on 16 vCPUs (Intel Xeon).", "r²SCAN single point with band energies, 3 runs (64 atoms, 6 k-points): from 32 s (bands at 6 k-points) to 4.3 min (bands at 42 k-points) on 16 vCPUs (Intel Xeon), summing to 5.4 min.", "r²SCAN+SOC single point with band energies (64 atoms, 6 k-points, with a search for the band edges over many further k-points): 3.2 min on 16 vCPUs (Intel Xeon).", "Together these used 2.5 vCPU-hours."]}}